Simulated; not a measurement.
{"formula": "RhGeTe", "space_group": "P2_1/c", "property": "Bader charges", "method": {"name": "r²SCAN, with Bader's analysis of the density", "program": "our DFT code", "known_error": "In our tests on over 100 crystals, our DFT code's and VASP's mean charges of an element differed by 0.01 e in the median, and by about 0.3 e at most, in perchlorates, where our DFT code's match a calculation with all the electrons."}, "notes": ["A Bader charge is not an oxidation state: in a salt it's usually smaller, and in an alloy it also counts how the atoms share the space.", "Our own script averages the atoms' charges, and gives any maximum of the density on a bond between two like atoms of a non-metal or metalloid to those atoms.", "The values leave out spin–orbit coupling."], "caution": "The crystal's structure or ground state is in some doubt; see the notes after the results.", "structure": {"cell": {"a": 6.464, "b": 6.384, "c": 6.496, "beta": 115.8}, "sites": [["Rh", "4e", 0.2196, 0.0082, 0.2111], ["Ge", "4e", 0.1458, 0.149, 0.8343], ["Te", "4e", 0.3397, 0.6226, 0.1407]], "relaxed_in": "r²SCAN", "starting_structure": "a calculated one from the Alexandria database"}, "values": {"mean_charges_e": {"Rh": -0.37, "Ge": 0.42, "Te": -0.04}, "mean_basin_volumes_Å3": {"Rh": 17.7, "Ge": 16.9, "Te": 25.7}}, "ground_state": {"method": "r²SCAN", "program": "our DFT code", "energy_above_hull_meV_per_atom": 0, "magnetic_order": "none"}, "notes_on_the_results": {"notes": ["The remaining notes are on the crystal's structure and ground state.", "In r²SCAN, a gap as narrow as this crystal's is often half the real one, or less."]}, "run_times": {"this_property": ["Our DFT code, r²SCAN single point with Bader charges (12 atoms, 180 k-points): 40 s on 4 vCPUs (AMD EPYC)."]}}